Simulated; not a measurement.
{"material": "Os(0001) on Ni₂Si(100) (Co₂Si structure)", "family": "metal films on silicides and a germanide", "design": {"metal": "Os(0001)", "substrate": "Ni2Si(100)"}, "interface": "Os(0001) on Ni₂Si(100) (Co₂Si structure)", "metal_structure": "hcp", "model": "A clean film on a clean face, at 0 K. It is strained to a common cell with at least six of its atoms to a layer, and never to a smaller one or a multiple of that, even where the two lattices match, so it usually meets the face at many different sites. The work of adhesion is the work to part them, or twice the metal's surface energy if that is less. The contact angle follows from it by the Young–Dupré equation.", "method": "r²SCAN+rVV10 with PAW at 450 eV, in the DFT code. The learned potential PET-MAD searched for the face's reconstruction and the film's placing, and DFT relaxed the lowest that it found, with the ceramic's lower half held and the film's outer layers rigid. There is no dipole correction. Each material's crystal and surface energy, and an insulator's band edges, were calculated once beforehand, and aren't among this design's timed runs.", "check_against_measurements": {"summary": "No measurement of wetting was found for these crystals, so the values are unchecked. On insulating oxides and halides, the same method's changes were 0.73 J/m² off, against 0.84 for predicting none.", "properties": {}}, "work_of_adhesion_J_per_m2": 4.37, "work_to_part_J_per_m2": 4.37, "work_to_part_before_sides_relax_J_per_m2": 4.82, "work_to_part_by_PET_MAD_J_per_m2": 3.54, "given_back_as_sides_relax_J_per_m2": {"film": 0.18, "ceramic": 0.27}, "contact_angle_degrees": 79, "metal_surface_energy_J_per_m2": 3.64, "ceramic_surface_energy_mean_of_both_faces_J_per_m2": 2.29, "first_layer_above_highest_ceramic_atom_angstrom": 1.92, "first_layer_to_nearest_ceramic_atom": {"Os–Ni": {"least_angstrom": 2.36, "mean_angstrom": 2.54, "film_atoms": 12, "film_atoms_near_the_least": 11, "near_means_within_angstrom": 0.35}, "Os–Si": {"least_angstrom": 2.47, "mean_angstrom": 2.67, "film_atoms": 12, "film_atoms_near_the_least": 10, "near_means_within_angstrom": 0.35}}, "in_the_top_angstrom_of_a_cell_of_the_bare_face": "2 Ni and 2 Si", "area_angstrom2": 77.5, "film_principal_strains": [0.0364, -0.0345], "angle_as_laid_between_film_shortest_in_plane_bond_and_face_shortest_repeat_degrees": 0.0, "k_mesh": [3, 3, 1], "crystals": ["Ni₂Si is indexed in Pnma, with a = 4.908 Å, b = 3.693 Å, c = 6.997 Å, as DFT relaxed it. It started from the Crystallography Open Database's entry 2310985, which PET-MAD relaxed first."], "structure_relaxed_by_PET_MAD": {"cell_angstrom": [[3.693, 6.997, 0.0], [-7.386, 6.997, 0.0], [0.0, 0.0, 28.306]], "elements": ["Ni", "Ni", "Ni", "Ni", "Ni", "Ni", "Si", "Si", "Si", "Si", "Si", "Si", "Ni", "Ni", "Ni", "Ni", "Ni", "Ni", "Ni", "Ni", "Ni", "Ni", "Ni", "Ni", "Si", "Si", "Si", "Si", "Si", "Si", "Ni", "Ni", "Ni", "Ni", "Ni", "Ni", "Ni", "Ni", "Ni", "Ni", "Ni", "Ni", "Si", "Si", "Si", "Si", "Si", "Si", "Ni", "Ni", "Ni", "Ni", "Ni", "Ni", "Ni", "Ni", "Ni", "Ni", "Ni", "Ni", "Si", "Si", "Si", "Si", "Si", "Si", "Ni", "Ni", "Ni", "Ni", "Ni", "Ni", "Os", "Os", "Os", "Os", "Os", "Os", "Os", "Os", "Os", "Os", "Os", "Os", "Os", "Os", "Os", "Os", "Os", "Os", "Os", "Os", "Os", "Os", "Os", "Os", "Os", "Os", "Os", "Os", "Os", "Os", "Os", "Os", "Os", "Os", "Os", "Os", "Os", "Os", "Os", "Os", "Os", "Os", "Os", "Os", "Os", "Os", "Os", "Os"], "positions_angstrom": [[-2.773, 9.152, 5.5], [0.921, 2.156, 5.5], [0.921, 9.152, 5.5], [-6.466, 6.636, 6.156], [0.921, 6.636, 6.156], [-2.772, 6.636, 6.156], [-2.772, 11.343, 6.143], [0.921, 4.346, 6.143], [-2.772, 4.346, 6.143], [-0.926, 7.923, 6.118], [-4.619, 7.923, 6.118], [-0.926, 0.926, 6.118], [-0.926, 10.128, 6.807], [-4.619, 10.128, 6.807], [-0.926, 3.131, 6.807], [-4.619, 5.539, 7.31], [2.768, 5.539, 7.31], [-0.926, 5.539, 7.31], [-2.772, 8.48, 7.817], [-6.465, 8.48, 7.817], [0.922, 8.48, 7.817], [-2.771, 10.957, 8.434], [0.922, 3.96, 8.434], [-2.771, 3.96, 8.434], [-6.465, 6.26, 8.528], [0.921, 6.26, 8.528], [-2.772, 6.26, 8.528], [-0.924, 9.693, 9.004], [-4.617, 9.693, 9.004], [-0.924, 2.696, 9.004], [-0.925, 7.434, 9.233], [-4.618, 7.434, 9.233], [2.768, 7.434, 9.233], [-4.616, 4.945, 9.813], [-4.616, 11.942, 9.813], [-0.923, 4.945, 9.813], [-2.755, 9.078, 10.329], [0.909, 2.057, 10.292], [0.915, 9.092, 10.326], [-6.466, 6.545, 10.846], [0.886, 6.597, 10.764], [-2.729, 6.588, 10.743], [-2.763, 11.292, 11.136], [0.903, 4.304, 11.068], [-2.756, 4.317, 11.126], [-0.93, 7.819, 11.529], [-4.609, 7.804, 11.458], [2.754, 7.797, 11.486], [-0.915, 10.065, 11.832], [-4.63, 10.049, 11.747], [-0.926, 3.061, 11.804], [-4.445, 5.657, 12.188], [2.626, 5.612, 12.184], [-0.932, 5.62, 12.208], [-2.847, 8.197, 12.84], [-6.458, 8.353, 12.73], [0.96, 8.296, 12.834], [-2.806, 10.597, 13.345], [0.958, 3.775, 13.307], [-2.778, 3.751, 13.388], [-2.783, 12.974, 13.392], [0.935, 6.07, 13.896], [-2.776, 6.033, 13.986], [-0.892, 9.532, 14.197], [-4.693, 9.504, 14.125], [-0.88, 2.52, 14.13], [-0.928, 7.322, 14.135], [-4.758, 7.248, 14.211], [2.881, 7.25, 14.161], [-4.736, 4.835, 14.358], [-4.558, 11.824, 14.417], [-0.875, 4.765, 14.411], [-4.648, 20.096, 16.402], [-3.005, 17.706, 16.242], [-1.541, 15.415, 16.369], [-7.417, 20.036, 16.354], [-5.874, 17.709, 16.296], [-4.308, 15.421, 16.357], [-2.768, 13.053, 16.087], [-8.632, 17.696, 16.429], [-7.088, 15.37, 16.305], [-5.553, 13.113, 16.349], [-0.25, 17.663, 16.402], [-6.13, 22.336, 16.299], [-6.043, 20.813, 18.47], [-4.466, 18.455, 18.441], [-2.944, 16.165, 18.462], [-1.429, 13.806, 18.467], [-7.237, 18.464, 18.478], [-5.713, 16.153, 18.456], [-4.155, 13.807, 18.466], [-2.644, 11.504, 18.478], [-8.466, 16.1, 18.461], [-3.25, 20.816, 18.476], [-1.707, 18.477, 18.446], [-0.154, 16.113, 18.488], [-4.594, 20.029, 20.65], [-3.055, 17.696, 20.65], [-1.516, 15.364, 20.65], [-7.364, 20.029, 20.65], [-5.825, 17.696, 20.65], [-4.286, 15.364, 20.65], [-2.748, 13.032, 20.65], [-8.595, 17.696, 20.65], [-7.056, 15.364, 20.65], [-5.517, 13.032, 20.65], [-0.285, 17.696, 20.65], [-6.133, 22.361, 20.65], [-6.03, 20.806, 22.806], [-4.492, 18.474, 22.806], [-2.953, 16.142, 22.806], [-1.414, 13.81, 22.806], [-7.261, 18.474, 22.806], [-5.723, 16.142, 22.806], [-4.184, 13.81, 22.806], [-2.645, 11.477, 22.806], [-8.492, 16.142, 22.806], [-3.26, 20.806, 22.806], [-1.722, 18.474, 22.806], [-0.183, 16.142, 22.806]]}, "structure_relaxed_by_DFT": {"cell_angstrom": [[3.693, 6.997, 0.0], [-7.386, 6.997, 0.0], [0.0, 0.0, 28.306]], "elements": ["Ni", "Ni", "Ni", "Ni", "Ni", "Ni", "Si", "Si", "Si", "Si", "Si", "Si", "Ni", "Ni", "Ni", "Ni", "Ni", "Ni", "Ni", "Ni", "Ni", "Ni", "Ni", "Ni", "Si", "Si", "Si", "Si", "Si", "Si", "Ni", "Ni", "Ni", "Ni", "Ni", "Ni", "Ni", "Ni", "Ni", "Ni", "Ni", "Ni", "Si", "Si", "Si", "Si", "Si", "Si", "Ni", "Ni", "Ni", "Ni", "Ni", "Ni", "Ni", "Ni", "Ni", "Ni", "Ni", "Ni", "Si", "Si", "Si", "Si", "Si", "Si", "Ni", "Ni", "Ni", "Ni", "Ni", "Ni", "Os", "Os", "Os", "Os", "Os", "Os", "Os", "Os", "Os", "Os", "Os", "Os", "Os", "Os", "Os", "Os", "Os", "Os", "Os", "Os", "Os", "Os", "Os", "Os", "Os", "Os", "Os", "Os", "Os", "Os", "Os", "Os", "Os", "Os", "Os", "Os", "Os", "Os", "Os", "Os", "Os", "Os", "Os", "Os", "Os", "Os", "Os", "Os"], "positions_angstrom": [[-2.773, 9.152, 5.5], [0.921, 2.156, 5.5], [0.921, 9.152, 5.5], [-6.466, 6.636, 6.156], [0.921, 6.636, 6.156], [-2.772, 6.636, 6.156], [-2.772, 11.343, 6.143], [0.921, 4.346, 6.143], [-2.772, 4.346, 6.143], [-0.926, 7.923, 6.118], [-4.619, 7.923, 6.118], [-0.926, 0.926, 6.118], [-0.926, 10.128, 6.807], [-4.619, 10.128, 6.807], [-0.926, 3.131, 6.807], [-4.619, 5.539, 7.31], [2.768, 5.539, 7.31], [-0.926, 5.539, 7.31], [-2.772, 8.48, 7.817], [-6.465, 8.48, 7.817], [0.922, 8.48, 7.817], [-2.771, 10.957, 8.434], [0.922, 3.96, 8.434], [-2.771, 3.96, 8.434], [-6.465, 6.26, 8.528], [0.921, 6.26, 8.528], [-2.772, 6.26, 8.528], [-0.924, 9.693, 9.004], [-4.617, 9.693, 9.004], [-0.924, 2.696, 9.004], [-0.925, 7.434, 9.233], [-4.618, 7.434, 9.233], [2.768, 7.434, 9.233], [-4.616, 4.945, 9.813], [-4.616, 11.942, 9.813], [-0.923, 4.945, 9.813], [-2.755, 9.127, 10.338], [0.914, 2.118, 10.304], [0.919, 9.146, 10.339], [-6.465, 6.569, 10.828], [0.886, 6.617, 10.743], [-2.731, 6.603, 10.73], [-2.77, 11.326, 11.156], [0.902, 4.345, 11.098], [-2.745, 4.35, 11.144], [-0.925, 7.846, 11.508], [-4.603, 7.838, 11.436], [2.751, 7.847, 11.457], [-0.921, 10.089, 11.828], [-4.622, 10.075, 11.77], [-0.919, 3.087, 11.836], [-4.45, 5.689, 12.173], [2.622, 5.675, 12.169], [-0.93, 5.669, 12.198], [-2.83, 8.228, 12.798], [-6.449, 8.374, 12.711], [0.956, 8.308, 12.803], [-2.798, 10.617, 13.34], [0.972, 3.834, 13.299], [-2.791, 3.788, 13.363], [-2.778, 13.013, 13.371], [0.935, 6.113, 13.942], [-2.773, 6.069, 13.99], [-0.869, 9.546, 14.184], [-4.73, 9.547, 14.152], [-0.857, 2.571, 14.169], [-0.93, 7.354, 14.128], [-4.742, 7.29, 14.169], [2.896, 7.29, 14.134], [-4.749, 4.861, 14.337], [-4.523, 11.853, 14.381], [-0.886, 4.798, 14.374], [-4.634, 20.085, 16.37], [-3.026, 17.693, 16.217], [-1.529, 15.389, 16.344], [-7.423, 20.042, 16.337], [-5.841, 17.691, 16.288], [-4.316, 15.401, 16.34], [-2.752, 13.025, 16.075], [-8.618, 17.688, 16.384], [-7.101, 15.366, 16.299], [-5.518, 13.081, 16.333], [-0.266, 17.674, 16.372], [-6.102, 22.328, 16.27], [-6.033, 20.801, 18.436], [-4.469, 18.454, 18.422], [-2.944, 16.149, 18.426], [-1.431, 13.804, 18.451], [-7.244, 18.458, 18.439], [-5.712, 16.142, 18.433], [-4.159, 13.803, 18.452], [-2.636, 11.486, 18.441], [-8.482, 16.11, 18.439], [-3.253, 20.803, 18.438], [-1.71, 18.467, 18.421], [-0.161, 16.114, 18.453], [-4.602, 20.026, 20.573], [-3.063, 17.694, 20.573], [-1.524, 15.362, 20.573], [-7.372, 20.026, 20.573], [-5.833, 17.694, 20.573], [-4.294, 15.362, 20.573], [-2.755, 13.029, 20.573], [-8.603, 17.694, 20.573], [-7.064, 15.362, 20.573], [-5.525, 13.029, 20.573], [-0.293, 17.694, 20.573], [-6.14, 22.358, 20.573], [-6.038, 20.804, 22.728], [-4.499, 18.471, 22.728], [-2.96, 16.139, 22.728], [-1.421, 13.807, 22.728], [-7.269, 18.471, 22.728], [-5.73, 16.139, 22.728], [-4.191, 13.807, 22.728], [-2.652, 11.475, 22.728], [-8.5, 16.139, 22.728], [-3.268, 20.804, 22.728], [-1.729, 18.471, 22.728], [-0.19, 16.139, 22.728]]}, "run_times": ["search of a film's placings with PET-MAD (120 atoms): 108 s on 16 vCPUs (AMD EPYC).", "r²SCAN+rVV10 relaxation of a slab, 5 runs (48 to 120 atoms): 67 to 399 s each on 16 vCPUs (AMD EPYC, Intel Xeon)."]}